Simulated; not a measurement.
{"step": "SiH2Cl2* → SiHCl2* + H*", "covered_by": "iPr-dad*, 1 in the cell, or 0.7 a nm²", "abbreviations": {"iPr-dad": "1,4-diisopropyl-1,4-diazabutadiene, C8H16N2"}, "face": "CoSi₂(111)", "about": "Part of a network of reactions for the thermal atomic layer deposition of CoSi2 on itself. The slab was cut from the crystal at rev-vdW-DF2's lattice (a = 5.349 Å), and is 10.7 Å thick, with its lowest 50% of atoms held and Si outermost. In rev-vdW-DF2 it had the lowest surface energy of 18 endings of 9 low-index faces that aren't polar, each in its smallest cell, at chemical potentials midway between those of the film's equilibria with its two neighbouring solids. In rev-vdW-DF2's tests of this slab with Cl, CO and an adatom, a finer k-mesh than the energies' moved an energy of adsorption by up to 0.02 eV (1.6%), a wider cell (where the site was the same) by 0.01 eV (1.2%), and more held layers by 0.09 eV (7.5%), where the percentages are of those energies' mean size.", "method": "Plane-wave PAW DFT in our DFT code. rev-vdW-DF2 made the structures and vibrations, from starts that learned potentials proposed, and r²SCAN+rVV10, optB88-vdW and RPBE are single points on those structures. optB88-vdW is close kin to rev-vdW-DF2, so their agreement shows little. RPBE has no dispersion, so it binds large fragments too weakly, to the slab and to each other. A star marks what is adsorbed. Energies are electronic, with no zero-point energy unless they say so. PET-MAD ran with D3 dispersion. The slab is Co48Si96, with its lowest 72 atoms held, in a cell of 1.49 nm² by 30 Å, with a dipole correction. Its k-mesh is 2×2 shifted for structures and 3×3 shifted for energies, which are extrapolated from a Gaussian smearing of 0.2 eV. Each energy had a search for lower electronic states. rev-vdW-DF2's also tested for a magnet, and the other methods have spin only where it found one. In a bond or a structure the slab's atoms are marked (s) and the layer's (l), and z is from the slab's highest atom under the layer alone. Atoms count as bonded within 1.22 times the sum of their covalent radii plus 0.1 Å, and hollows of different stacking aren't told apart. Wavenumbers are with the slab held still, so by the reduced mass the stretch of a bond to one of its atoms is too low, by up to about half where that atom is much the lighter. The layer is held still too, so the stretch of a heavy atom's bond to one of its light atoms can be several times too low. The layer's copies are spectators, and whatever the equation names is added to them. Every structure has that same count, which stay whole on the slab but are arranged anew, and its energy is taken against the layer alone, as its own search arranged it, which needn't be the lowest way. What is added can squeeze the spectators into the rest of a small cell, which can cost more than on a wide face at this coverage. Only a metal atom that is added, bare or in a complex, may bond to spectators, and not if one of its ligands is their like. Any other bond to one counts as another species, and so as another step. Whether such a layer would form, or last at a process's temperature, isn't tested here. Each reactant and product is at its lowest found, in a cell of its own with the whole layer. But SiH2Cl2* was sought by landing the free molecule, so a lower form may lie behind a barrier. A path may pass through such a form, and the values still count from the given one.", "the_layer_alone_in_rev-vdW-DF2": {"copies_by_their_bonds": {"N to 1 Co and 1 Si (×2)": 1}}, "search": "The learned potential PET-MAD began 18 scans and 40 guesses with the bonds half made, tried tops in 128 further arrangements of the spectators, and refined the lowest. DFT tried 3 of its lowest paths, and a lower one may exist. Moves between sites, of the spectators too, are taken to be faster than the step.", "known_errors": ["Against 15 barriers of small molecules on Ru, Rh, Ir and NiAl, derived from measurements (three are those of functionals that match molecular beams, one of them RPBE), the mean absolute error was 0.41 eV (46% of the mean size) in rev-vdW-DF2, 0.50 (55%) in r²SCAN+rVV10, 0.35 (39%) in optB88-vdW and 0.16 (18%) in RPBE. On average rev-vdW-DF2 put the 7 from the gas 0.56 eV (77%) too low, the 5 splittings on the surface 0.29 eV (31%) too low and the 3 recombinations 0.28 eV (22%) too high. In rev-vdW-DF2, 29 differences between them of over 0.2 eV (0.87 on average) were 58% off, and 86% had the right sign. So rev-vdW-DF2 missed our pass mark (0.2 eV and 25%, with differences under 50% off and 85% right in sign). RPBE met it. Trends between faces are barely tested. No measured case had a halogen, a precursor or a large ligand, or was on Mo or a silicide.", "That check is of clean faces. Among spectators only two values were checked, water's binding among O on Ru and CO's barrier to burning among O on Rh (with 0.44 of a layer, against the measured 0.5), and the mean absolute error was 0.18 eV (20% of the mean size) in rev-vdW-DF2, 0.33 (37%) in r²SCAN+rVV10, 0.18 (21%) in optB88-vdW and 0.27 (30%) in RPBE. These are too few for a pass.", "A lower arrangement may exist. A fragment that is no step's reactant has seldom had such a start.", "Of 161 random states and tops on covered faces, a search twice as long from another seed found one lower by over 0.1 eV for 29 (18%), by 1.12 eV at most, and only a higher one for 25. It found one for 1 of the 2 that had none.", "In 14 random cases with no spin in the narrower cells, VASP's r²SCAN+rVV10 gave the saddles' heights over their two ends within 0.008 eV of this program's on average (1.0% of their mean size), and 0.04 eV at worst."], "outcome": "The top is a saddle that was converged on DFT's forces, with a negative curvature along its mode. DFT relaxations from its two sides gave the structures before and after it. Those could stop at 0.05 eV/Å, so either may be a shelf and no true minimum. The saddle's mode hardly changes the reacting Si–H distance, so it's mainly another motion, such as a turn, a slide or an approach to the slab.", "top_above_the_reactants_eV": {"covered": {"rev-vdW-DF2": 0.36, "r²SCAN+rVV10": 0.24, "optB88-vdW": 0.44, "RPBE": 0.46, "range": "0.22 eV, 59% of their mean size (0.20 eV without RPBE)"}, "clean": {"rev-vdW-DF2": 0.35, "r²SCAN+rVV10": 0.26, "optB88-vdW": 0.4, "RPBE": 0.36}}, "top_above_the_free_molecule_eV": {"covered": {"rev-vdW-DF2": -0.08, "r²SCAN+rVV10": -0.2, "optB88-vdW": -0.12, "RPBE": 0.66, "range": "0.86 eV, 325% of their mean size (0.12 eV without RPBE)", "signs": "differ, but only by RPBE's"}, "clean": {"rev-vdW-DF2": -0.01, "r²SCAN+rVV10": -0.1, "optB88-vdW": -0.04, "RPBE": 0.55}}, "top_above_the_products_eV": {"covered": {"rev-vdW-DF2": 1.53, "r²SCAN+rVV10": 1.71, "optB88-vdW": 1.43, "RPBE": 1.32, "range": "0.39 eV, 26% of their mean size (0.28 eV without RPBE)"}, "clean": {"rev-vdW-DF2": 1.39, "r²SCAN+rVV10": 1.54, "optB88-vdW": 1.28, "RPBE": 1.13}}, "reaction_energy_eV": {"covered": {"rev-vdW-DF2": -1.17, "r²SCAN+rVV10": -1.47, "optB88-vdW": -0.98, "RPBE": -0.85, "range": "0.62 eV, 55% of their mean size (0.49 eV without RPBE)", "signs": "agree"}, "clean": {"rev-vdW-DF2": -1.04, "r²SCAN+rVV10": -1.28, "optB88-vdW": -0.88, "RPBE": -0.76}}, "rise_of_the_top_from_the_clean_face_eV": {"rev-vdW-DF2": -0.07, "r²SCAN+rVV10": -0.09, "optB88-vdW": -0.08, "RPBE": 0.11, "range": "0.20 eV, of values near zero (0.02 eV without RPBE)", "signs": "differ, but only by RPBE's"}, "rates": {"about": "By transition-state theory, at kT/h over the highest in free energy of the top and the two sides, with no tunnelling, diffusion or count of equivalent paths. Where two fragments meet, a constant is per site, and is to be multiplied by both coverages. The adsorbate's atoms vibrate harmonically on a rigid slab, with imaginary modes and those under 50 cm⁻¹ raised to that, which understates the entropy of what is loosely bound. They leave out the layer's own vibrations and the entropy of its arrangements.", "°C": [200, 300, 400], "forward": {"rev-vdW-DF2_zero_point_change_to_the_top_eV": -0.04, "rev-vdW-DF2_prefactor_over_the_top_at_300_°C_per_s": "8.3e+11", "log10_rate_constant_per_s": {"rev-vdW-DF2": [8.4, 9.0, 9.5], "r²SCAN+rVV10": [9.7, 10.1, 10.4], "optB88-vdW": [7.6, 8.3, 8.9], "RPBE": [7.4, 8.2, 8.7], "range": [2.3, 1.9, 1.7], "range_without_RPBE": [2.1, 1.8, 1.5]}}, "backward": {"rev-vdW-DF2_zero_point_change_to_the_top_eV": 0.01, "rev-vdW-DF2_prefactor_over_the_top_at_300_°C_per_s": "1.0e+13", "log10_rate_constant_per_s": {"rev-vdW-DF2": [-3.4, -0.6, 1.5], "r²SCAN+rVV10": [-5.3, -2.1, 0.1], "optB88-vdW": [-2.3, 0.4, 2.3], "RPBE": [-1.1, 1.3, 3.1], "range": [4.2, 3.4, 3.0], "range_without_RPBE": [3.0, 2.5, 2.2]}}, "from_the_gas": {"about": "Of an ideal gas that is trapped at every collision, and then either leaves or takes this step, on 15 sites a nm². It assumes a free way to where the path begins, which may be a ready hole in the layer, so the real chance may be orders of magnitude lower.", "collisions_per_site_and_s_at_10_Pa": [8000.0, 7300.0, 6700.0], "log10_chance_per_collision_if_the_way_in_is_free": {"rev-vdW-DF2": [-3.1, -3.1, -3.1], "r²SCAN+rVV10": [-1.9, -2.1, -2.2], "optB88-vdW": [-2.7, -2.7, -2.8], "RPBE": [-10.9, -9.6, -8.6], "range": [9.0, 7.5, 6.4], "range_without_RPBE": [1.2, 1.0, 0.9]}}}, "in_rev-vdW-DF2": {"apart": {"SiH2Cl2*": "it lies clear of the slab", "SiHCl2*": "Si to 1 Co and 2 Si", "H*": "H to 1 Co and 1 Si"}, "along_the_path": {"before": {"eV_against_the_top_on_the_structures_mesh": -0.38, "parting_Si2–H3_Å": 1.48, "bonded": "it lies clear of the slab"}, "top": {"eV_against_the_top_on_the_structures_mesh": 0.0, "parting_Si2–H3_Å": 1.53, "bonded": "no bond to the slab"}, "after": {"eV_against_the_top_on_the_structures_mesh": -0.86, "parting_Si2–H3_Å": 2.07, "bonded": "Si to 1 Co and 2 Si; H to 1 Co and 1 Si"}}, "at_the_top": {"bonds_to_the_slab_Å": "none, and the nearest contact is 2.04 Å", "own_bonds_Å": {"Cl1–Si2": 2.06, "Si2–H3": 1.53, "Si2–H4": 1.48, "Si2–Cl5": 2.06}, "bader_charge_e": -0.08, "bader_charges_e": {"Cl1": -0.74, "Si2": 2.65, "H3": -0.61, "H4": -0.64, "Cl5": -0.74}, "work_function_eV": {"the_layer_alone": 4.18, "with_it": 4.31}, "wavenumbers_cm-1": "61i 18 24 29 61 159 163 472 543 595 662 756 789 1738 2196", "to_the_nearest_spectators_Å": ["H4–H(l) 2.37"], "structure_Å": "Cl1 0.00 0.00 3.79; Si2 0.98 1.43 2.66; H3 1.49 0.74 1.40; H4 0.04 2.54 2.40; Cl5 2.62 2.15 3.68; H(l) 0.81 4.78 2.50"}}, "notes": ["Some of the clean face's values are from a cell of another width.", "On the clean face, the saddle's mode hardly changes the reacting Si–H distance, so it's mainly another motion, such as a turn, a slide or an approach to the slab.", "In RPBE the reactant lies above the free molecule at this structure, so barriers and rates from that state mean little there."], "run_times": ["a search for a fragment's layers with the learned potential PET-MAD (274 atoms): 5,647 s on 16 vCPUs (AMD EPYC).", "anneals by molecular dynamics, and relaxations with a learned potential, and not DFT (170 atoms): 119 s on one shared H100.", "relaxations with a learned potential, and not DFT (170 atoms): 2 s on one shared H100.", "rev-vdW-DF2 relaxation of a slab in our DFT code, 5 runs (170 atoms): 358 to 687 s each on 16 vCPUs (AMD EPYC).", "rev-vdW-DF2 single point on a slab in our DFT code, with a search for lower electronic states, 4 runs (170 to 175 atoms): 105 to 1,217 s each on 16 vCPUs (AMD EPYC, Intel Xeon).", "a search for a fragment's poses with the learned potential PET-MAD (149 atoms): 615 s on 16 vCPUs (AMD EPYC).", "a search for a step's saddles with the learned potential PET-MAD, 2 runs (149 to 175 atoms): 3,318 to 3,892 s each on 16 vCPUs (AMD EPYC).", "a search for a fragment's poses among spectators with the learned potential PET-MAD (175 atoms): 598 s on 16 vCPUs (AMD EPYC).", "rev-vdW-DF2 search for a saddle and its ends in our DFT code, with the learned potential PET-MAD choosing the steps (175 atoms): 3,895 s on 16 vCPUs (Intel Xeon).", "r²SCAN+rVV10 single point on a slab in our DFT code, with a search for lower electronic states, 2 runs (170 to 175 atoms): 313 to 545 s each on 16 vCPUs (AMD EPYC, Intel Xeon).", "optB88-vdW single point on a slab in our DFT code, with a search for lower electronic states, 2 runs (170 to 175 atoms): 156 to 367 s each on 16 vCPUs (Intel Xeon).", "RPBE single point on a slab in our DFT code, with a search for lower electronic states, 2 runs (170 to 175 atoms): 94 to 144 s each on 16 vCPUs (AMD EPYC, Intel Xeon).", "rev-vdW-DF2 force constants of an adsorbate by finite differences in our DFT code (175 atoms): 1,619 s on 16 vCPUs (Intel Xeon)."]}